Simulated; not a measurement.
{"formula": "LuO(OH)", "space_group": "P2_1/m", "property": "electric field gradients and quadrupole couplings", "method": {"name": "r²SCAN", "program": "dft", "known_error": "In our tests on 74 crystals, 83 quadrupole couplings of various elements lay typically 10% from the measured ones, and within 25% four times in five, though small ones can be far off."}, "notes": ["The gradients are for atoms at rest. Vzz is the tensor's principal value of largest size. A coupling is the size of eQVzz/h, for the isotope's tabulated quadrupole moment Q (Stone, IAEA, INDC(NDS)-0833, 2021). A site's number counts its element's sites in the structure's order.", "Spin–orbit coupling is left out, which can move the gradients at and beside Lu. In our tests it moved some heavy elements' by next to nothing, and Bi's in Bi₂Se₃ by over half.", "Our tests had no ²H. Where water or a CH₃, NH₃ or NH₄ group turns, a measured coupling is an average, and can be far smaller.", "The remaining notes are on the crystal's structure and ground state.", "The gap in r²SCAN is typically 20 to 30% too narrow, by our tests."], "values": {"sites": {"Lu": {"Vzz_1e21_V_per_m2": -4.51, "asymmetry": 0.09, "isotope": "175Lu", "quadrupole_coupling_size_MHz": 381, "highest_NQR_line_MHz": 81.5}, "O1": {"Vzz_1e21_V_per_m2": -0.55, "asymmetry": 0.48, "Vzz_axis": "at 61° to its shortest bond (to Lu)", "isotope": "17O", "quadrupole_coupling_size_MHz": 0.341, "highest_NQR_line_MHz": 0.098}, "O2": {"Vzz_1e21_V_per_m2": 12.1, "asymmetry": 0.07, "Vzz_axis": "towards a neighbouring H", "isotope": "17O", "quadrupole_coupling_size_MHz": 7.51, "highest_NQR_line_MHz": 2.25}, "H": {"Vzz_1e21_V_per_m2": 4.48, "asymmetry": 0.0, "isotope": "2H", "quadrupole_coupling_size_MHz": 0.31, "highest_NQR_line_MHz": 0.232}}}, "structure": {"cell": {"a": 4.247, "b": 3.54, "c": 5.83, "beta": 109.42}, "sites": [["Lu", "2e", 0.1665, 0.25, 0.3118], ["O", "2e", 0.7321, 0.25, 0.4459], ["O", "2e", 0.7507, 0.25, 0.938], ["H", "2e", 0.5174, 0.25, 0.9206]], "relaxed_in": "r²SCAN", "starting_structure": "a calculated one from the Open Quantum Materials Database"}, "ground_state": {"method": "r²SCAN", "program": "dft", "energy_above_hull_meV_per_atom": 0, "magnetic_order": "none"}, "notes_on_the_results": {"notes": ["By Löwdin's projections, O1's p orbital along the axis of Vzz holds 1.68 electrons, and the two across it 1.67 each on average; O2's p orbital along the axis of Vzz holds 1.48 electrons, and the two across it 1.79 each on average. These counts move charge from anions to cations, so they compare only between sites with like neighbours, and to about 0.03 electron. In our tests such counts followed large changes of a gradient, but not always those of about 10%."]}, "run_times": {"this_property": ["r²SCAN single point with electric field gradients (8 atoms, 480 k-points): 17 s on 4 vCPUs (Intel Xeon).", "r²SCAN single point (8 atoms, 480 k-points): 48 s on 4 vCPUs (Intel Xeon).", "Together these used 4.3 vCPU-minutes."]}}